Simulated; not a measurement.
{"fragment": "CHCCHC", "formula": "C4H2", "face": "Rh(111)", "about": "Part of a network of reactions for the thermal atomic layer deposition of Rh on itself. The slab was cut from the crystal at rev-vdW-DF2's lattice (a = 3.811 Å), and is 6.6 Å thick, with its lowest 50% of atoms held. In rev-vdW-DF2's tests of this slab with Cl, CO and an adatom, a finer k-mesh than the energies' moved an energy of adsorption by up to 0.01 eV (0.6%), a wider cell (where the site was the same) by 0.04 eV (2.1%), and more held layers by 0.06 eV (3.0%), where the percentages are of those energies' mean size. The clean slab has no moment in rev-vdW-DF2, but r²SCAN+rVV10 has a magnetic state that is 3 meV an atom lower, which isn't used.", "method": "Plane-wave PAW DFT. rev-vdW-DF2 made the structures and vibrations, from starts that learned potentials proposed, and r²SCAN+rVV10, optB88-vdW and RPBE are single points on those structures. optB88-vdW is close kin to rev-vdW-DF2, so their agreement shows little, and RPBE has no dispersion, so it binds large fragments too weakly. A star marks what is adsorbed. Each fragment is alone in its cell on a clean face, where a film that grows is crowded and rough. Energies are electronic, with no zero-point energy unless they say so. The slab is Rh64, with its lowest 32 atoms held, in a cell of 1.01 nm² by 22.5 Å, with a dipole correction. Its k-mesh is 2×2 shifted for structures and 3×3 shifted for energies, which are extrapolated from a Gaussian smearing of 0.2 eV. Each energy had a search for lower electronic states. rev-vdW-DF2's also tested for a magnet, and the other methods have spin only where it found one. Free molecules and solids were relaxed in rev-vdW-DF2 too, in cells and meshes of their own, and each method has one cutoff for them and the slab. Atoms count as bonded within 1.22 times the sum of their covalent radii plus 0.1 Å, and hollows of different stacking aren't told apart. Wavenumbers are with the slab held still, so by the reduced mass the stretch of a bond to one of its atoms is too low, by up to about half where that atom is much the lighter.", "search": "The learned potential PET-MAD relaxed 112 starts, which were made by docking it at random sites. It then tried 64 changes to the lowest. Another learned potential relaxed 144 more starts. DFT relaxed 2 of the proposed structures.", "known_errors": ["Against 9 binding energies of H, O and small molecules on Ru, Rh and Ir, derived from measurements, the mean absolute error was 0.33 eV (29% of the mean size) in rev-vdW-DF2, 0.49 (43%) in r²SCAN+rVV10, 0.33 (29%) in optB88-vdW and 0.29 (25%) in RPBE. In rev-vdW-DF2, all of them were too strong. RPBE's error is mostly that of NH₃ and two alkanes, which it binds too weakly or not at all. In rev-vdW-DF2, 7 differences between them of over 0.2 eV (0.61 on average) were 25% off, and 100% had the right sign. So rev-vdW-DF2 missed our pass mark (0.2 eV and 25%, with differences under 50% off and 85% right in sign). Trends between faces are barely tested. No measured case had a halogen, a precursor or a large ligand, or was on Mo or a compound.", "A random 75 early fragments were searched again, about three times as hard and from another seed. In rev-vdW-DF2 that found a state over 0.1 eV lower (3% of a mean formation energy) in 6 of them, by at most 0.8 eV. The larger ones among them had had about 50 to 65 starts on PET-MAD, where later ones have 112."], "first_starts_that_became_something_else_on_PET-MAD": {"[CH]1[C]2[CH][C]12*": 1, "cyclo[CCHCCH]*": 1, "CHCCCH*": 1}, "formation_energy_eV": {"reaction": "4 CH4(g) → CHCCHC* + 7 H2(g)", "rev-vdW-DF2": 4.37, "r²SCAN+rVV10": 4.73, "optB88-vdW": 4.55, "RPBE": 5.84, "range": "1.47 eV, 30% of their mean size (0.36 eV without RPBE)", "signs": "agree"}, "in_rev-vdW-DF2": {"bonded": "C to 3 Rh; C to 1 Rh; C to 2 Rh (×2)", "bonds_to_the_slab_Å": {"C1–Rh(s)": [1.95, 1.96, 2.09], "C2–Rh(s)": [2.21], "C4–Rh(s)": [2.04, 2.16], "C5–Rh(s)": [2.02, 2.2]}, "own_bonds_Å": {"C1–C2": 1.44, "C2–H3": 1.09, "C2–C4": 1.42, "C4–C5": 1.38, "C5–H6": 1.09}, "bader_charge_e": -0.56, "bader_charges_e": {"C1": -0.32, "C2": -0.0, "H3": 0.09, "C4": -0.23, "C5": -0.19, "H6": 0.1}, "work_function_eV": {"clean": 5.43, "with_it": 4.87}, "d_band_centre_of_the_bonded_atoms_when_clean_eV": -1.77, "largest_move_of_a_slab_atom_Å": 0.14, "wavenumbers_cm-1": "214 258 281 376 410 455 482 539 615 705 801 933 986 1115 1236 1481 3045 3052", "poses_and_their_eV_above_it_on_the_structures_mesh": [["C to 3 Rh; C to 1 Rh; C to 2 Rh (×2)", 0.0], ["C to 3 Rh; C to 1 Rh; C to 2 Rh (×2)", 0.11]], "structure_Å": "C1 0.00 0.00 1.25; C2 -0.80 -0.78 2.15; H3 -1.35 -0.37 3.00; C4 -0.99 -2.10 1.66; C5 -1.65 -3.32 1.69; H6 -1.70 -4.02 2.53; Rh(s) -1.56 -0.75 0.08; Rh(s) 1.31 -0.81 0.04; Rh(s) -0.13 1.60 0.13; Rh(s) -0.11 -3.13 0.14; Rh(s) -2.88 -3.16 0.10"}, "run_times": ["a search for a fragment's poses with the learned potential PET-MAD (70 atoms): 282 s on 16 vCPUs (Intel Xeon).", "relaxations with a learned potential, and not DFT (70 atoms): 15 s on one shared H100.", "rev-vdW-DF2 relaxation of a slab, 3 runs (64 to 70 atoms): 27 to 151 s each on 16 vCPUs (AMD EPYC).", "rev-vdW-DF2 single point on a slab, with a search for lower electronic states, 3 runs (64 to 70 atoms): 21 to 655 s each on 16 vCPUs (AMD EPYC).", "r²SCAN+rVV10 single point on a slab, with a search for lower electronic states, 2 runs (64 to 70 atoms): 103 to 1,278 s each on 16 vCPUs (AMD EPYC, Intel Xeon).", "optB88-vdW single point on a slab, with a search for lower electronic states, 2 runs (64 to 70 atoms): 43 to 247 s each on 16 vCPUs (AMD EPYC, Intel Xeon).", "RPBE single point on a slab, with a search for lower electronic states, 2 runs (64 to 70 atoms): 26 to 38 s each on 16 vCPUs (AMD EPYC).", "rev-vdW-DF2 force constants of an adsorbate by finite differences in the DFT code (70 atoms): 402 s on 16 vCPUs (AMD EPYC)."]}